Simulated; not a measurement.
{"formula": "Cs4SrMg3F12", "space_group": "R-3m", "property": "spin–orbit splittings at the band edges", "method": {"name": "r²SCAN with spin–orbit coupling", "program": "dft", "known_error": "In our tests on 11 semiconductors with no atom heavier than tellurium, r²SCAN's split-off energies were typically 5% under the measured ones (in Carrier and Wei, arXiv:cond-mat/0403409), while its gaps are usually too narrow, and its spin splittings have had only one test against measurement (Sakano et al., arXiv:1205.3005)."}, "notes": ["The bands, and so the gap, were made self-consistent with spin–orbit coupling, with no atom moved.", "The crystal has an inversion, which with time reversal keeps every level twofold, so no band's spins are split.", "The remaining notes are on the crystal's structure and ground state.", "The gap of a halide in r²SCAN is typically 25 to 35% too narrow, by our tests."], "values": {"r²SCAN_gap_without_the_coupling_eV": 7.72, "r²SCAN_gap_with_the_coupling_eV": 7.73, "valence_top_at": "Γ", "conduction_bottom_at": "Γ", "valence_spin_splitting_meV": 0, "valence_spin_splitting_coefficient_α_eV_Å": 0, "conduction_spin_splitting_meV": 0, "conduction_spin_splitting_coefficient_α_eV_Å": 0}, "structure": {"cell": {"a": 6.321, "c": 30.443}, "sites": [["Cs", "6c", 0, 0, 0.1323], ["Cs", "6c", 0, 0, 0.2821], ["Sr", "3a", 0, 0, 0], ["Mg", "3b", 0, 0, 0.5], ["Mg", "6c", 0, 0, 0.4111], ["F", "18h", 0.1373, 0.8627, 0.4575], ["F", "18h", 0.1527, 0.8473, 0.6221]], "relaxed_in": "r²SCAN", "starting_structure": "a guess, made by putting other elements into another crystal's structure, and relaxing or resizing it with learned potentials"}, "ground_state": {"method": "r²SCAN", "program": "dft", "energy_above_hull_meV_per_atom": 0, "magnetic_order": "none"}, "notes_on_the_results": {"notes": ["Without the coupling, neither edge is a threefold level that lies clear of the other bands, so no split-off energy is given."]}, "run_times": {"this_property": ["r²SCAN+SOC single point with band energies (20 atoms, 32 k-points, with a search for the band edges over many further k-points): 20 s on 16 vCPUs (Intel Xeon)."]}}